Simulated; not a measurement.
{"formula": "La2SiTe", "space_group": "P6_3/mmc", "property": "band gap", "method": {"name": "HSE06, without phonons or spin–orbit coupling, but for the values that name the coupling", "program": "dft", "known_error": "In our tests HSE06 closed several narrow gaps, of up to 0.3 eV, and an optical one of 0.75 eV. A zero can also be false where the real crystal has a lower symmetry."}, "notes": ["The calculation keeps the crystal's symmetry, so it could miss a gap that needs orbitals or charges to order, or atoms to pair."], "caution": "The crystal's structure or ground state is in some doubt; see the notes after the results.", "values": {"band_gap_eV": 0.0, "band_gap_with_spin_orbit_eV": 0.0}, "structure": {"cell": {"a": 4.455, "c": 15.307}, "sites": [["La", "4f", "1/3", "2/3", 0.6095], ["Si", "2a", 0, 0, 0], ["Te", "2c", "1/3", "2/3", 0.25]], "relaxed_in": "r²SCAN+rVV10", "starting_structure": "a calculated one from the Alexandria database"}, "ground_state": {"method": "r²SCAN+rVV10", "program": "dft", "energy_above_hull_meV_per_atom": 64, "band_gap_eV": 0.0, "band_gap_with_spin_orbit_eV": 0.0, "magnetic_order": "none"}, "notes_on_the_results": {"notes": ["The valence and conduction bands overlap, by at least 0.12 eV.", "When HSE06 is made self-consistent with spin–orbit coupling, any gap is still under 0.05 eV.", "The remaining notes are on the crystal's structure and ground state.", "The ground state's bands, in r²SCAN+rVV10, touch or overlap only slightly, and that functional can close a real gap."]}, "run_times": {"this_property": ["HSE06 single point with band energies (8 atoms, 72 k-points, bands at 1 k-point): 31 s on 16 vCPUs (Intel Xeon).", "HSE06+SOC single point (8 atoms, 72 k-points): 4.2 min on 16 vCPUs (Intel Xeon).", "Together these used 76 vCPU-minutes."]}}